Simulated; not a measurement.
{"formula": "Tl2S", "space_group": "R3", "property": "an insulator's quasiparticle gap, as photoemission measures it", "method": {"name": "G₀W₀, starting from the crystal as relaxed in r²SCAN+rVV10", "program": "dft", "settings": {"start": "PBE"}, "as_run": ["G₀W₀ from PBE, by the DFT code, on the structure that r²SCAN+rVV10 relaxed in the DFT code, with the screening's full dependence on frequency and without spin–orbit coupling or phonons."], "by_quantity": ["band gap, least direct gap: G₀W₀ from PBE"], "in_general": "One step of many-body perturbation theory corrects a starting functional's band edges for screened exchange and correlation. Excitons, phonons and spin–orbit coupling, which usually lower absorption edges, are left out. Started from r²SCAN it averaged 0.1 eV above 24 simple solids' measured gaps, and started from HSE06 0.3, scattering by 0.2. From r²SCAN, shallow filled d levels left gaps too narrow, by 1.4 eV in CuCl and 0.5 in ZnO, probably partly because our basis is incomplete. The DFT code calculates the quasiparticle levels. Our own scripts extrapolate them in plane waves and k-points, interpolate the corrections onto the crystal's denser bands, and for heavy atoms may estimate spin–orbit coupling from its effect in r²SCAN.", "caveats": ["One step of GW depends on its start. From PBE it usually leaves gaps too narrow, most with shallow filled d levels, or where it more than doubles PBE's gap."]}, "notes": ["G₀W₀ from PBE, by the DFT code, on the structure that r²SCAN+rVV10 relaxed in the DFT code, with the screening's full dependence on frequency and without spin–orbit coupling or phonons."], "values": {"band_gap_by_G₀W₀_from_PBE_in_eV": 1.42, "least_direct_gap_by_G₀W₀_from_PBE_in_eV": 1.54, "excess_of_the_least_direct_gap_over_the_band_gap_by_G₀W₀_from_PBE_in_eV": 0.12}, "structure": {"cell": {"a": 12.185, "c": 18.175}, "sites": [["Tl", "9b", 0.0758, 0.8754, 0], ["Tl", "9b", 0.0918, 0.5611, 0.9788], ["Tl", "9b", 0.0926, 0.5666, 0.3093], ["Tl", "9b", 0.197, 0.4231, 0.8488], ["Tl", "9b", 0.202, 0.0775, 0.8268], ["Tl", "9b", 0.2041, 0.0809, 0.4933], ["S", "3a", 0, 0, 0.1147], ["S", "3a", 0, 0, 0.3818], ["S", "3a", 0, 0, 0.7142], ["S", "9b", 0.0021, 0.6601, 0.1021], ["S", "9b", 0.0074, 0.3413, 0.7239]], "relaxed_in": "r²SCAN+rVV10", "starting_structure": "a measured one from the Crystallography Open Database"}, "notes_on_the_results": {"notes": ["Band gap by G₀W₀: 1.42 eV, indirect, from Γ to the zone-boundary point k = (0, 0.5, 1). The least direct gap is 1.54 eV, at a point near k = (0.13, 0.16, 0.37). Here k is in the reciprocal axes of the conventional cell.", "In PBE, G₀W₀'s two edge states lie 0.96 eV apart. With bare exact exchange in place of PBE's exchange and correlation they would lie 5.3 eV apart, so screening takes back 3.9 eV. The quasiparticles' weights Z are 0.75 at the top and 0.77 at the bottom.", "Convergence: 8 k-points, with the screening and the empty bands cut off at 100 eV, give an unconverged 1.27 eV. Extrapolating the mesh, from 4 and 8 points, changes that by +0.02 eV. Extrapolating the basis, by runs with harder PAW files and cutoffs of up to 260 eV on a coarser mesh, and by a remainder that is fitted to higher cutoffs in small cells, changes it by +0.13 eV. The numerical error is about ±0.06 eV, mostly from the basis.", "Spin–orbit coupling narrows r²SCAN's gap by 0.14 eV."], "on_the_method": {"caveats": ["The numerical error is about ±0.06 eV, mostly from the basis."], "uncertainty_of_the_calculation": {"band gap": "0.06 eV"}}}, "run_times": {"this_calculation": ["G₀W₀@PBE quasiparticle energies with their ground state, 3 runs (27 atoms): from 6.5 min (1 k-point, 2,119 bands, 105 eV screening cutoff) to 11 min (1 k-point, 3,965 bands, 165 eV screening cutoff) on 16 vCPUs, summing to 25 min.", "G₀W₀@PBE quasiparticle energies with their ground state, 2 runs (27 atoms): 7.3 min (2×2×2 k-mesh, 1,913 bands, 100 eV screening cutoff) and 25 min (1 k-point, 7,632 bands, 260 eV screening cutoff) on 60 vCPUs (AMD EPYC).", "G₀W₀@PBE quasiparticle energies with their ground state (27 atoms, 1 k-point, 1,913 bands, 100 eV screening cutoff): 7.6 min on 4 vCPUs (AMD EPYC).", "r²SCAN single point (27 atoms, 3×3×3 k-mesh): 56 s on 4 vCPUs (AMD EPYC).", "r²SCAN single point (27 atoms, 50 k-points): 26 s on 16 vCPUs (AMD EPYC).", "r²SCAN single point with band energies, 5 runs (27 atoms, 3×3×3 k-mesh): from 7 s (bands at 3 k-points) to 41 s (bands at 50 k-points) on 16 vCPUs, summing to 1.9 min.", "r²SCAN+SOC single point with band energies (27 atoms, 3×3×3 k-mesh, with a search for the band edges over many further k-points): 35 s on 16 vCPUs (AMD EPYC).", "Together these used 40 vCPU-hours."]}}